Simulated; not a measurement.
{"material": "amorphous Zr₇₆Al₁₈Si₆ oxide", "family": "amorphous high-κ oxides", "design": {"base": "Zr", "second": "Si", "second_percent": 6, "third": "Al", "third_percent": 18, "fourth": null, "fourth_percent": 0, "nitrogen": 0}, "nominal_atomic_percent": {"Al": 6.19, "O": 65.64, "Si": 2.06, "Zr": 26.12}, "method": "One cell of this glass, which learned potentials quenched from the melt and DFT then relaxed. One cell's values scatter about the glass's. Springs kept the hot anions from pairing. So fast a quench leaves more disorder than a real glass has, and the composition may really crystallise or unmix. VASP then calculated the cells in r²SCAN+rVV10 at one k-point, without spin. A cell counts as relaxed if no force is over 0.15 eV/Å. A learned potential proposes how the ions follow a strain or a field, and directions in which it slides are pinned. That can leave one cell's modulus a fifth too high. The moduli are Voigt's averages, an upper bound. Neighbours are counted within 1.32 times the cation's usual distance to its three nearest anions, and their means are over the cations. The mean bond length averages each kind of bond's median. The formation energy is from the elements' crystals and molecules, whose runs had their own cutoff and k-meshes, with no correction. The electrons' responses are plain r²SCAN's. The spectrum is of independent electrons on a finer mesh, with the empty bands raised by HSE06's shift. Tauc's line is fitted where α is 30,000 to 200,000 per cm, and no gap is given where it ends well below the cells' lowest transitions. The index is at 633 nm, from ε∞ in a finite field, with that spectrum's dispersion.", "check_against_measurements": {"summary": "Against measurements on dense films and bulk glasses of oxides and oxynitrides, this method's mean error, and its root-mean-square error in a change, were: density 1% low and 5% (45 cases); Young's modulus 18% low and 21% (29 cases); index 1% high and 3% (34 cases); dielectric constant κ 3% low and 37% (76 cases); Tauc gap 13% low and 23% (31 cases, and 1 with no value). Over amorphous materials of all sorts, they were 1% high and 2% for 50 bond lengths, and 1% high and 13% for 53 coordination numbers. No formation energy or thermal conductivity was compared.", "properties": {"density": {"bar": "met", "least_change_taken_as_resolved": "12%"}, "Young's modulus": {"bar": "missed, with an error in a change of 21% (23% among films), against a bar of 11% and 64% for predicting no change", "least_change_taken_as_resolved": "26%"}, "refractive index": {"bar": "missed, with an error in a change of 4.1% among films, against a bar of 3.5% and 19% for predicting no change", "least_change_taken_as_resolved": "7%"}, "dielectric constant κ": {"bar": "missed, with an error in a change of 37% (45% among films), against a bar of 15% and 90% for predicting no change", "least_change_taken_as_resolved": "57%"}, "Tauc gap": {"bar": "missed, with an error in a change of 23%, against a bar of 9% and 39% for predicting no change", "least_change_taken_as_resolved": "26%"}, "mean bond length": {"bar": "missed, with an error in a change of 2.7% among films, against a bar of 2% and 22% for predicting no change", "least_change_taken_as_resolved": "4%"}, "mean coordination number": {"bar": "missed, with an error in a change of 13% (15% among films), against a bar of 10% and 69% for predicting no change", "least_change_taken_as_resolved": "17%"}}}, "known_limit": "In the comparison with measurements, five of nine films with much La or Zr had a calculated κ of 1.6 to 1.8 times the measured one, though two of LaLuO₃ had a third too little. So a rise in κ that comes from adding either may not be real.", "atoms_in_the_cell": {"Al": 6, "O": 65, "Si": 2, "Zr": 26}, "density_g_per_cm3": 4.971, "youngs_modulus_gpa": 137.226, "mean_coordination": 5.941, "mean_bond_length_angstrom": 2.059, "formation_energy_ev_per_atom": -3.557, "static_dielectric_constant": 20.846, "refractive_index": 2.079, "tauc_gap_ev": 5.192, "bulk_modulus_gpa": 133.407, "shear_modulus_gpa": 51.645, "electronic_dielectric_constant": 4.186, "hse06_gap_between_levels_at_gamma_ev": 5.175, "failures": [], "structure_from_the_learned_potential": {"cubic_cell_side_angstrom": 10.674, "positions_angstrom": {"Al": [[10.427, 0.312, 0.173], [6.708, 8.244, 8.24], [10.038, 6.414, 6.863], [8.321, 3.052, 10.504], [4.642, 4.436, 10.269], [2.416, 8.298, 2.559]], "O": [[8.159, 8.869, 9.12], [9.014, 2.736, 6.058], [9.416, 5.671, 5.349], [0.786, 7.547, 3.099], [9.003, 8.392, 3.946], [1.642, 2.875, 9.259], [2.98, 4.662, 0.063], [0.487, 10.558, 9.254], [8.661, 6.11, 8.001], [6.517, 5.147, 6.241], [0.239, 7.388, 8.428], [4.124, 3.234, 5.093], [1.014, 3.895, 5.128], [2.845, 6.766, 1.634], [4.296, 0.596, 3.006], [5.056, 4.223, 8.586], [7.979, 3.145, 8.72], [7.528, 9.021, 1.268], [6.271, 6.712, 8.955], [8.794, 10.603, 7.253], [9.423, 8.219, 6.409], [6.454, 1.868, 3.426], [6.831, 6.702, 2.395], [1.665, 1.701, 3.914], [0.204, 4.963, 7.846], [7.368, 2.797, 1.347], [6.532, 0.964, 8.86], [9.978, 3.673, 10.649], [0.826, 5.789, 0.127], [0.982, 9.569, 6.73], [3.521, 0.457, 9.442], [5.732, 0.28, 0.857], [7.417, 4.177, 3.657], [2.79, 9.504, 1.207], [3.253, 1.943, 7.309], [4.309, 10.409, 5.773], [5.111, 8.099, 0.794], [2.89, 9.027, 8.181], [5.878, 2.386, 6.864], [1.868, 9.656, 3.699], [3.18, 5.523, 4.133], [2.972, 2.401, 1.726], [8.826, 1.05, 10.492], [3.915, 7.25, 6.4], [1.17, 4.359, 2.473], [4.623, 4.029, 2.602], [0.94, 6.932, 5.815], [7.053, 0.659, 5.561], [4.964, 2.74, 10.553], [6.464, 9.283, 4.038], [9.944, 10.623, 4.808], [10.389, 9.555, 1.184], [0.809, 1.392, 1.029], [5.651, 9.264, 9.204], [5.583, 6.467, 4.475], [2.871, 5.129, 7.193], [4.101, 8.247, 3.32], [2.914, 7.094, 9.675], [6.633, 8.498, 6.518], [9.395, 5.989, 2.851], [9.255, 2.3, 3.27], [0.774, 1.66, 6.803], [9.03, 7.053, 0.256], [5.378, 5.555, 0.651], [7.791, 4.967, 10.298]], "Si": [[2.375, 6.168, 0.207], [7.771, 2.772, 2.958]], "Zr": [[1.26, 3.351, 0.489], [5.597, 9.431, 2.225], [7.831, 1.698, 7.213], [4.461, 5.201, 5.81], [6.924, 6.858, 0.332], [10.007, 9.221, 8.132], [1.519, 3.535, 7.342], [0.369, 8.89, 4.887], [4.793, 1.997, 8.62], [3.82, 9.15, 9.993], [4.719, 6.102, 2.595], [9.786, 5.587, 9.699], [5.128, 2.158, 1.798], [7.708, 5.955, 4.232], [2.696, 3.533, 3.579], [10.461, 1.977, 4.939], [2.208, 7.137, 7.565], [7.009, 4.913, 8.148], [7.254, 10.402, 10.261], [0.348, 5.63, 3.968], [5.203, 1.42, 5.174], [2.227, 0.546, 2.361], [2.051, 0.343, 7.873], [9.453, 8.02, 1.989], [8.098, 9.621, 5.393], [4.912, 8.583, 5.287]]}}, "structure_relaxed_by_dft": {"cubic_cell_side_angstrom": 10.663, "positions_angstrom": {"Al": [[10.43, 0.309, 0.16], [6.719, 8.253, 8.238], [10.042, 6.425, 6.851], [8.325, 3.069, 10.481], [4.614, 4.446, 10.246], [2.411, 8.285, 2.578]], "O": [[8.167, 8.9, 9.1], [9.025, 2.733, 6.059], [9.428, 5.669, 5.34], [0.787, 7.55, 3.103], [8.936, 8.324, 3.939], [1.638, 2.859, 9.251], [2.949, 4.658, 0.068], [0.503, 10.544, 9.239], [8.665, 6.124, 7.989], [6.537, 5.135, 6.229], [0.242, 7.406, 8.404], [4.118, 3.206, 5.08], [1.013, 3.879, 5.117], [2.846, 6.754, 1.666], [4.296, 0.588, 3.03], [5.057, 4.249, 8.565], [7.973, 3.153, 8.701], [7.5, 9.02, 1.267], [6.28, 6.723, 8.95], [8.79, 10.595, 7.209], [9.432, 8.214, 6.388], [6.438, 1.89, 3.418], [6.811, 6.716, 2.401], [1.654, 1.695, 3.908], [0.241, 4.998, 7.849], [7.357, 2.788, 1.322], [6.534, 0.974, 8.858], [9.984, 3.693, 10.624], [0.799, 5.882, 0.163], [0.98, 9.59, 6.695], [3.543, 0.444, 9.401], [5.701, 0.282, 0.855], [7.438, 4.201, 3.616], [2.784, 9.48, 1.216], [3.242, 1.96, 7.289], [4.267, 10.363, 5.809], [5.079, 8.083, 0.813], [2.878, 8.985, 8.171], [5.857, 2.385, 6.846], [1.873, 9.649, 3.713], [3.166, 5.514, 4.159], [2.98, 2.385, 1.729], [8.839, 1.062, 10.465], [3.931, 7.203, 6.435], [1.177, 4.348, 2.458], [4.615, 4.035, 2.6], [0.957, 6.919, 5.813], [7.021, 0.648, 5.552], [4.935, 2.754, 10.532], [6.429, 9.286, 4.045], [9.912, 10.582, 4.755], [10.376, 9.549, 1.176], [0.814, 1.379, 1.036], [5.663, 9.253, 9.22], [5.573, 6.458, 4.492], [2.876, 5.085, 7.191], [4.082, 8.229, 3.343], [2.933, 7.073, 9.687], [6.63, 8.479, 6.517], [9.407, 5.981, 2.826], [9.24, 2.278, 3.252], [0.773, 1.639, 6.78], [8.986, 7.082, 0.236], [5.356, 5.548, 0.649], [7.789, 4.97, 10.289]], "Si": [[2.362, 6.172, 0.237], [7.758, 2.777, 2.937]], "Zr": [[1.262, 3.324, 0.499], [5.579, 9.425, 2.232], [7.811, 1.697, 7.188], [4.478, 5.162, 5.826], [6.888, 6.86, 0.336], [10.004, 9.237, 8.114], [1.508, 3.51, 7.328], [0.37, 8.871, 4.889], [4.79, 2.005, 8.603], [3.816, 9.132, 9.983], [4.717, 6.099, 2.605], [9.783, 5.617, 9.698], [5.118, 2.158, 1.785], [7.717, 5.977, 4.231], [2.698, 3.527, 3.581], [10.447, 1.948, 4.921], [2.213, 7.07, 7.588], [7.014, 4.926, 8.143], [7.257, 10.407, 10.27], [0.366, 5.613, 3.961], [5.167, 1.38, 5.154], [2.225, 0.533, 2.37], [2.076, 0.326, 7.834], [9.441, 8.002, 1.979], [8.076, 9.595, 5.368], [4.898, 8.538, 5.301]]}}, "run_times": ["melt and quench on the learned potential PET-MAD-S 1.6 (with VASP's single points, to correct its pressure), 6 runs (99 atoms): 3,775 to 8,749 s each on 4 vCPUs (AMD EPYC, Intel Xeon).", "r²SCAN+rVV10 relaxation in VASP, 6 runs (99 atoms): 194 to 811 s each on 16 vCPUs (AMD EPYC, Intel Xeon).", "r²SCAN response to a field in VASP, 4 runs (99 atoms): 1,444 to 2,459 s each on 16 vCPUs (AMD EPYC, Intel Xeon).", "r²SCAN+rVV10 force constants in VASP, 4 runs (99 atoms): 615 to 932 s each on 16 vCPUs (AMD EPYC, Intel Xeon).", "r²SCAN+rVV10 elastic constants in VASP, 4 runs (99 atoms): 598 to 1,149 s each on 16 vCPUs (AMD EPYC, Intel Xeon).", "HSE06 levels in VASP, 4 runs (99 atoms): 165 to 228 s each on 16 vCPUs (AMD EPYC, Intel Xeon).", "r²SCAN optical spectrum in VASP, 4 runs (99 atoms): 600 to 857 s each on 16 vCPUs (AMD EPYC, Intel Xeon).", "r²SCAN+rVV10 elastic constants in VASP, with no result, 2 runs: 830 to 972 s each on 16 vCPUs (AMD EPYC)."]}